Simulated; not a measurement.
{"film": "amorphous La₂O₃", "guest": "Cs", "method": "Plane-wave PAW DFT in our DFT code, at Γ, in fixed periodic cells with one added atom of the guest. Many starts were proposed by a learned potential, and r²SCAN found every structure here, with a cutoff of 330 eV, coarse grids and a held total spin. Energies are single points at those structures, with a free spin and the program's search for lower electronic states, in r²SCAN, r²SCAN+rVV10 and PBEsol at 570 eV, and in HSE06 and DD-PBE0 at 510 eV. (The cutoffs are smooth, and the program's warnings quote their upper ends, 10% higher.) Another method may prefer another site, spin or path than r²SCAN's. DD-PBE0 is PBE0 with 1/ε∞ of exact exchange, here 0.24. A full shell with a wide gap was tested for a magnetic state only in r²SCAN. There is no spin–orbit coupling, and no thermal or zero-point term. A cell's highest filled and lowest empty Kohn–Sham levels are given where they lie at the guest, shifted for its images, which can put them outside the gap.", "cells": "The film is modelled by 6 periodic cells, with no surface, which were chosen from 9 for a low energy and a wide gap. First the learned potential PET-MAD-S 1.6 quenched them from the melt at a median rate of about 400 K/ps, with springs to keep hot anions from pairing. r²SCAN, in an earlier build of our DFT code, then aged each by keeping whichever of over 100 local disturbances lowered it, and r²SCAN+rVV10 relaxed it to zero stress. This record uses 1 of them. Cell 2 is left out, as its film partly crystallised during the searches. Cell 3 is left out, as its film partly crystallised during the searches.", "check_against_measurements": "We found no measured energy of solution or charge level to check these against. Ten ions' bonds in silica, two silicate glasses and As₂Se₃ were a mean of 3.7% from those in X-ray absorption, and mostly too long, which missed our mark of 3%. The measured ions have compensating charges nearby, which these lack, and six are in a glass of another composition.", "known_errors": "Cells scatter by a median 0.14 eV, and in 10 trials another seed's first search moved the stablest energy by a mean of 0.15 eV (each about 6% of a typical one), and at worst by 0.65 eV. In cells four times as large, 9 energies at charge +1 moved by a mean of 0.02 eV (about 1%), 16 at +2 by 0.10 eV (2%), and 10 at higher charges by 0.25 eV (5%), and at worst by 0.53 eV. About a tenth of charged sites have a potential that is centred away from the guest, and can be further off. VASP's r²SCAN, at the same structures, differed from 21 energies of solution by a mean of 0.04 eV (1.5%). A search twice as hard found a site over 0.1 eV lower for 16 of 81 charges, and ended that much higher for 3. Real films have rarer and deeper sites, and other defects, than a few small cells do, and their density may differ.", "film_alone": {"atoms_in_a_cell": {"La": 42, "O": 63}, "density_g_per_cm3": 6.28, "r²SCAN_permittivity_at_Γ_as_a_median_of_three_cells": {"static": 26.45, "optical": 4.24}, "gap_at_Γ_eV": {"r²SCAN": 3.87, "r²SCAN+rVV10": 3.78, "PBEsol": 3.37, "HSE06": 4.91, "DD-PBE0": 5.56}}, "definitions": "An energy of solution is that of moving one atom from its own crystal (bcc Cs, relaxed in each semilocal method on a dense mesh), or from the vacuum, to the lowest site found in a cell. Any electrons go to or from the middle of that method's gap. A real contact sets another Fermi level, and each eV higher adds the charge × 1 eV, so a negative energy needn't mean that the metal dissolves. A charge is the whole cell's, and needn't be the guest's oxidation state. Its images are corrected by Kumagai and Oba's scheme. Charges from 0 to +1 were tried. A learned potential relaxed over 100 starts in a cell, in its voids and its bonds, and at each charge r²SCAN relaxed the lowest few and some others. The guest replaces no atom, so a slow reaction with the film could end lower. A charge has values only if r²SCAN leaves no loose electron, hole or spin in the film in at least half of the cells, though the film's own bonds may take up or give a pair of electrons. A level under 0 or over the gap lies in a band. Two of the film's atoms count as bonded up to 0.33 Å over their covalent radii's sum, unless both are Si, Ge, B or P and they share two or more N, O or C neighbours. A bond is listed as broken or made only if their distance also changes by over 0.5 Å, and a metal's contacts with metals, Si or Ge aren't listed.", "stablest_charge_at_mid-gap": {"r²SCAN": "+1", "r²SCAN+rVV10": "+1", "PBEsol": "+1", "HSE06": "+1", "DD-PBE0": "+1"}, "its_mean_energy_of_solution_eV": {"from_its_crystal": {"r²SCAN": -0.51, "r²SCAN+rVV10": -0.93, "PBEsol": -1.07}, "from_the_free_atom": {"r²SCAN": -1.18, "r²SCAN+rVV10": -1.7, "PBEsol": -1.84, "HSE06": -1.36, "DD-PBE0": -1.36}}, "references'_moments_μB": {"the_free_atom": 1.0}, "methods_agree_on": {"the_sign_from_its_crystal": true, "the_sign_from_the_free_atom": true}, "by_charge": {"+1": {"mean_from_its_crystal_eV": {"r²SCAN": -0.51, "r²SCAN+rVV10": -0.93, "PBEsol": -1.07}, "mean_from_the_free_atom_eV": {"r²SCAN": -1.18, "r²SCAN+rVV10": -1.7, "PBEsol": -1.84, "HSE06": -1.36, "DD-PBE0": -1.36}, "r²SCAN_lowest_sites": {"cell 1": {"from_its_crystal_eV": -0.51, "charge_correction_in_that_eV": 0.15, "film's_bonds_changed": {"broken": {"La–O": 23}, "made": {"La–O": 26}}, "neighbours_Å": "O 2.82, O 2.88, O 2.96, O 2.99, O 3.05, O 3.23, O 3.30, O 3.38, La 3.40, La 3.41, La 3.50, O 3.53", "guest's_Bader_charge_e": 0.77, "cell's_moment_μB": 0, "atoms_within_3.6_Å_of_the_guest_xyz": "O -2.80 0.00 -0.39; O -0.45 -2.74 -0.76; O -1.40 -0.62 2.53; O -1.15 2.65 0.77; O 2.44 1.54 -0.98; O 1.92 1.66 2.01; O 1.47 -1.53 2.53; O 0.44 0.34 -3.34; La 0.98 3.23 0.41; La 1.59 -2.96 0.55; La -2.06 -0.15 -2.81; La 2.47 -0.41 -2.45; O 3.17 -1.48 -0.47"}}}}, "charges_with_no_value": {"0": "In r²SCAN an electron lies in the film, away from the guest, in most or all of the cells."}, "run_times": ["the guest's starting places, by geometry alone: 14 s on 4 vCPUs (Intel Xeon).", "relaxations with a learned potential, and not DFT, 4 runs (106 atoms): 6 to 26 s each on one shared H100.", "relaxations at each charge, in r²SCAN at the searches' cutoff, in our DFT code (106 atoms): 2,676 s on 8 vCPUs (AMD EPYC).", "single points in r²SCAN, then r²SCAN+rVV10, then PBEsol, with the search for lower states, in our DFT code, 2 runs (105 to 106 atoms): 85 to 131 s each on 8 vCPUs (AMD EPYC, AMD EPYC 9755).", "single points in HSE06, then DD-PBE0, with the search for lower states, in our DFT code (105 atoms): 14 s on one H200.", "relaxations of the film with the guest taken out, in r²SCAN at the searches' cutoff, in our DFT code (105 atoms): 166 s on 4 vCPUs (AMD EPYC 9755).", "single points in HSE06, then DD-PBE0, with the search for lower states, in our DFT code (106 atoms): 16 s on one H100.", "the free atom in r²SCAN, in our DFT code (1 atoms): 30 s on 8 vCPUs (AMD EPYC).", "the free atom in r²SCAN+rVV10, in our DFT code (1 atoms): 37 s on 8 vCPUs (AMD EPYC).", "the free atom in PBEsol, in our DFT code (1 atoms): 22 s on 8 vCPUs (AMD EPYC).", "the free atom in HSE06, in our DFT code (1 atoms): 32 s on 8 vCPUs (AMD EPYC).", "the free atom in DD-PBE0, in our DFT code (1 atoms): 57 s on 8 vCPUs (AMD EPYC).", "the guest's own crystal, relaxed in r²SCAN, in our DFT code (1 atoms): 26 s on 8 vCPUs (AMD EPYC).", "the guest's own crystal, relaxed in r²SCAN+rVV10, in our DFT code (1 atoms): 19 s on 8 vCPUs (AMD EPYC).", "the guest's own crystal, relaxed in PBEsol, in our DFT code (1 atoms): 12 s on 8 vCPUs (AMD EPYC)."]}